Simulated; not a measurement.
{"formula": "YF3", "space_group": "Pnma", "property": "barrier to an ion's migration", "of": {"ion": "F", "charge": -1, "mechanism": "vacancy", "path": "the easiest"}, "method": {"name": "r²SCAN in a supercell, on paths from nudged elastic bands in the learned potential PET-MAD", "program": "The DFT code, with UPET 0.3.1 and ASE 3.30 for the paths", "known_error": "For halide vacancies in seven simple salts in our tests, plain r²SCAN missed measured barriers by about 0.15 eV on average, and made the fluorides' too low."}, "notes": ["The barrier is the least energy, above the lowest form of one isolated vacancy, at which the hops that were found join into an endless path. The energy to make the vacancy, its binding to other defects, and zero-point motion are left out.", "The supercell has 64 atoms and repeats every 9.4 Å, with the crystal's lattice held. The vacancy is made by removing F⁻, against a uniform background charge, so no polaron goes with it.", "The potential's own values, the neighbours at the saddle and the size corrections come from structures that the learned potential PET-MAD relaxed and DFT didn't. The potential was trained on r²SCAN, and has no notion of charge.", "Each energy has its own size correction, for the strain between the defect and its periodic copies, which the potential finds in a cell of 320 atoms.", "The limiting hop is that of DFT's path, and needn't be the one that sets the potential's own barrier.", "An element's sites are numbered in the order in which the structure lists them.", "Fixed settings of the search for hops, unless a run says otherwise: BFGS relaxes the defect's forms to 0.015 eV/Å or for 150 steps, whichever comes first. A band starts with 5 to 9 images between its ends, and has springs of 1 eV/Å² and the improved tangent. FIRE moves it to 0.3 eV/Å or for 25 steps, and then, with its top image climbing and looser limits for the others, to 0.04 eV/Å or for 80 steps. A band that passes a resting place is split there. A top image that hasn't settled is then moved on its own, by BFGS. A hop is given up if its ends relax to other places, if over 0.12 eV/Å is left on its top image, or if an atom jumps over 2.2 Å between images. In a larger cell BFGS relaxes each form and saddle to 0.01 eV/Å or for 110 steps, with a saddle kept from moving along its band. Any band still running 120 minutes into the search is stopped, and so is any relaxation at 180 minutes.", "Fixed settings of DFT's correction of a hop: it takes up to 10 quasi-Newton steps, which start from the potential's force constants and move no atom over 0.2 Å. They end once the next is predicted to change the energy by under 0.02 eV, or 0.06 after the last that is allowed, and that change is added. A saddle whose first forces reach 0.15 eV/Å (rms) is also tested by a step off it.", "The remaining notes are on the crystal's structure and ground state.", "The gap of a halide in r²SCAN is typically 25 to 35% too narrow, by our tests."], "caution": "Some of these results are doubtful; see the notes after them.", "values": {"barrier_eV": 0.17, "path_crosses_the_crystal": "along b", "hops_calculated_in_DFT": [{"between": "F2 and F2", "length_Å": 2.51, "saddle_above_the_lowest_form_eV": 0.13}, {"between": "F2 and F2", "length_Å": 2.56, "direction": "along b", "saddle_above_the_lowest_form_eV": 0.17}, {"between": "F2 and F2", "length_Å": 2.59, "saddle_above_the_lowest_form_eV": 0.24}], "energy_above_the_lowest_form_eV": {"F2": 0.0, "F1": 0.04}, "neighbours_of_the_moving_ion": {"at_the_limiting_saddle": "2 Y at 2.18 Å and 3 F at 2.41 to 2.49 Å", "nearest_other_atom_there": "Y at 2.84 Å", "nearest_Y_there_had_they_not_moved": "2.03 Å", "nearest_Y_when_it_is_on_its_lattice_site": "3 at 2.30 Å"}, "size_correction_in_the_barrier_eV": -0.06, "by_the_learned_potential_alone": {"barrier_eV": 0.24, "energies_along_the_limiting_hop_without_size_correction_eV": [0.0, 0.11, 0.26, 0.3, 0.27, 0.13, 0.01], "limiting_hop_bows_by_Å": 0.3}}, "structure": {"cell": {"a": 6.376, "b": 6.863, "c": 4.377}, "sites": [["Y", "4c", 0.1311, 0.25, 0.062], ["F", "4c", 0.4774, 0.25, 0.9118], ["F", "8d", 0.1653, 0.5632, 0.8796]], "relaxed_in": "r²SCAN", "starting_structure": "a measured one from the Crystallography Open Database"}, "ground_state": {"method": "r²SCAN", "program": "dft", "energy_above_hull_meV_per_atom": 0, "magnetic_order": "none"}, "notes_on_the_results": {"notes": ["As the potential relaxes it, without DFT, the vacancy is lowest at F2. It is 0.08 eV higher at F1.", "For the lowest vacancy, the limiting saddle, the other form and the other saddles, DFT's energy is that of a structure which the potential relaxed and DFT didn't, since DFT's forces on it were already small.", "On the potential's vacancy and saddle, r²SCAN found forces of 0.05 eV/Å (rms), so small that the energy to be gained by relaxing was only estimated.", "By the potential alone, on structures that it relaxed and with its size corrections, joining hops into one network in the ac plane takes no more than its own easiest path.", "Joining hops into one network in all three directions takes 0.24 eV, by a calculation that rests partly on structures which only the potential relaxed.", "In the supercell the potential has 0.26 eV for the saddle that limits its own easiest path, and on the same structures, with no atom moved, a second potential, PET-OMat, has 0.27 eV.", "The search follows a limited number of forms and hops, and can miss a lower path. Of 11 candidate hops, 8 were followed to a saddle."]}, "run_times": {"this_property": ["The learned potential PET-MAD, relaxations and nudged elastic bands for a vacancy's hops (63 atoms, at least 8 paths, minima and saddles relaxed again with 319 atoms): 2.7 min on 16 vCPUs (AMD EPYC).", "The learned potential PET-MAD, finite-difference Hessian to precondition DFT's steps, 5 runs (63 atoms): 53 to 56 s each on 4 vCPUs (AMD EPYC), summing to 4.5 min.", "r²SCAN single point, 5 runs (63 atoms, 1 k-point, charged cell): 23 to 31 s each on 4 vCPUs, summing to 2.3 min.", "Together these used 71 vCPU-minutes."]}}